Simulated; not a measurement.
{"formula": "Nb2C", "space_group": "P-31m", "property": "pair of antisites", "of": {"defect": "C and Nb on each other's sites", "ends_as": "another defect, in which an exchanged atom lies far from the site that it was given", "charge": 0}, "method": {"name": "r²SCAN supercell, relaxed in a fixed cell", "program": "dft", "known_error": "It wasn't checked against measurement; in seven tests a larger cell changed it by up to 0.34 eV, and may change it by more where the two atoms aren't neighbours or leave their sites."}, "notes": ["Two nearby atoms of unlike elements, from among C and Nb, were exchanged in a supercell of 54 atoms that repeats every 9.4 Å, and all atoms were relaxed in the fixed cell.", "An element's sites are numbered in the order in which the structure lists them."], "caution": "Some of these results are doubtful; see the notes after them.", "values": {"energy_to_exchange_two_nearby_atoms_eV": 11.01}, "structure": {"cell": {"a": 5.431, "c": 4.949}, "sites": [["Nb", "6k", 0.3376, 0, 0.2491], ["C", "1a", 0, 0, 0], ["C", "2d", "1/3", "2/3", 0.5]], "relaxed_in": "r²SCAN", "starting_structure": "a calculated one from the Materials Cloud three-dimensional crystals database, as copied in the data set Massive Atomic Diversity"}, "ground_state": {"method": "r²SCAN", "program": "dft", "energy_above_hull_meV_per_atom": 21, "magnetic_order": "none"}, "notes_on_the_results": {"notes": ["The cheapest pair that stays exchanged is C2–Nb (3.84 Å), whose exchange takes 11.01 eV.", "The exchanged Nb ends 1.1 Å and the exchanged C ends 2.1 Å from the site that it was given, so the energy is that of what the swap turns into, and not of a plain pair of antisites. The distances that shorten by 0.4 Å or more, to under 3.6 Å, are 4 Nb–Nb from 3.15 to 2.70 Å, 4 C–Nb from 3.08 to 2.13 Å, 1 C–Nb from 4.36 to 2.26 Å, 3 Nb–Nb from 4.12 to 3.15 Å, 1 C–Nb from 3.84 to 3.22 Å, 2 C–Nb from 3.84 to 3.40 Å and 5 more, which may include new bonds. Besides, 1 C and 2 Nb move by 0.6 to 2.1 Å.", "A learned potential (PET-OMat) gave DFT its first guesses, and looked for other minima only for other pairs. Also relaxed: C2–Nb (4.12 Å), 1.48 eV higher; C1–Nb (4.14 Å), 2.15 eV higher. That comparison is only on the relaxation's coarser k-points. C2–Nb (2.19 Å), C1–Nb (2.21 Å) and C1–Nb (3.80 Å) don't count, since on relaxing one of the two atoms goes back to its own site, or to another site of its element, or a like atom takes the site that it left. The relaxation kept any symmetry that the pair has, which may be all that stops its atoms from going back.", "The remaining notes are on the crystal's structure and ground state.", "The crystal lies 21 meV per atom above another structure of this formula, one from the Materials Project in space group Pnma."]}, "run_times": {"this_property": ["The learned potential PET-OMat, relaxations of a supercell with an antisite pair, 2 runs (54 atoms): 24 s (2 defect positions) and 2.1 min (4 defect positions) on 16 vCPUs.", "r²SCAN relaxation in a fixed cell, 7 runs (54 atoms, 3×3×3 k-mesh): from 57 s (6 steps) to 5.1 min (21 steps) on 16 vCPUs (AMD EPYC), summing to 14 min.", "r²SCAN single point, 14 runs: from 60 s (54 atoms, 3×3×3 k-mesh, spin-polarised) to 5.0 min (54 atoms, 180 k-points) on 16 vCPUs (AMD EPYC), summing to 25 min.", "r²SCAN single point (9 atoms, 162 k-points): 9 s on 4 vCPUs (AMD EPYC).", "Together these used 11 vCPU-hours.", "Its runs, timed or not, include those on the perfect crystal."]}}